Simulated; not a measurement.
{"formula": "Ca5MgBr12", "space_group": "C2/m", "property": "band gap", "method": {"name": "HSE06, without phonons or spin–orbit coupling, but for the values that name the coupling", "program": "dft"}, "notes": ["Whether the gap is direct is left open, since the calculated cell is nearly 3 copies of a smaller one, whose bands it folds together."], "values": {"band_gap_eV": 5.65, "gap_type": null, "least_direct_gap_eV": null, "band_gap_with_spin_orbit_eV": 5.55}, "structure": {"cell": {"a": 7.199, "b": 12.469, "c": 12.741, "beta": 100.85}, "sites": [["Ca", "2a", 0, 0, 0], ["Ca", "4g", 0, 0.3332, 0], ["Ca", "4h", 0, 0.1667, 0.5], ["Mg", "2d", 0, 0.5, 0.5], ["Br", "4i", 0.2279, 0, 0.6207], ["Br", "4i", 0.3751, 0, 0.1261], ["Br", "8j", 0.1964, 0.3438, 0.6207], ["Br", "8j", 0.124, 0.1668, 0.8722]], "relaxed_in": "r²SCAN+rVV10", "starting_structure": "a calculated one from the Alexandria database"}, "ground_state": {"method": "r²SCAN+rVV10", "program": "dft", "energy_above_hull_meV_per_atom": 8, "band_gap_eV": 4.91, "magnetic_order": "none"}, "notes_on_the_results": {"notes": ["The gap with spin–orbit coupling is HSE06's, less the 0.10 eV that the coupling takes from the gap in r²SCAN on this structure."], "on_the_method": {"known_error": "In our tests on ten ionic halides to which it gave 4 to 6 eV, HSE06 was 1.1 to 2.6 eV narrower than the measured band gap."}}, "run_times": {"this_property": ["HSE06 single point with band energies (18 atoms, 12 k-points, bands at 4 k-points): 31 s on 16 vCPUs (Intel Xeon).", "r²SCAN single point (18 atoms, 24 k-points): 14 s on 4 vCPUs (Intel Xeon).", "r²SCAN single point (18 atoms, 75 k-points): 5 s on 16 vCPUs (AMD EPYC).", "r²SCAN single point with band energies, 2 runs (18 atoms, 24 k-points): 4 s (bands at 19 k-points) and 41 s (bands at 56 k-points) on 16 vCPUs.", "r²SCAN+SOC single point with band energies (18 atoms, 24 k-points, with a search for the band edges over many further k-points): 15 s on 16 vCPUs (AMD EPYC).", "Together these used 27 vCPU-minutes.", "Of these, the runs added for a study of the band edges with spin–orbit coupling (methods run: r²SCAN, r²SCAN+SOC) used 18 vCPU-minutes.", "A calculation may also rest on runs that weren't added for it."]}}